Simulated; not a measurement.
{"formula": "Fe4TeSe3", "space_group": "Amm2", "property": "lattice thermal conductivity", "of": {"temperature_K": 600}, "method": {"name": "the phonons' Boltzmann equation with three-phonon, four-phonon and isotope scattering but none by spins, and wave-like tunnelling between branches, on forces from r²SCAN+rVV10", "program": "The DFT code, phono3py 4.13 and FourPhonon 1.3, with our own scripts for the force constants", "known_error": "In our tests near 300 K, some in PBEsol, crystals that were too anharmonic for this method or had imaginary modes came out at 0.3 to 4 times the measured value."}, "notes": ["Te and Se are ordered here on sites with like surroundings, over which a real sample may mix them at random. The conductivity is the ordered model's. Scattering by disorder is left out, so the disordered alloy's may be several times lower, above all where it mixes unlike masses.", "An element's sites are numbered in the order in which the structure lists them.", "Wavevectors q are in the reciprocal axes of the conventional cell.", "The values leave out spin–orbit coupling.", "The remaining notes are on the crystal's structure and ground state.", "In square sheets of Fe in tetrahedra, r²SCAN gives moments that are too large, and often a gap. Real crystals with such sheets are mostly metals, with smaller moments or, as in FeSe and LiFeAs, no magnetic order.", "r²SCAN+rVV10 can choose the wrong magnetic order, or give one to a crystal that really has none."], "caution": "Some of these results are doubtful; see the notes after them.", "structure": {"cell": {"a": 3.939, "b": 7.865, "c": 11.463}, "sites": [["Fe", "2a", 0, 0, -0.0022], ["Fe", "2a", 0, 0, 0.5], ["Fe", "4e", 0.5, 0.2519, 0.4993], ["Te", "2b", 0.5, 0, 0.3523], ["Se", "2b", 0.5, 0, 0.8735], ["Se", "4d", 0, 0.2496, 0.6232]], "relaxed_in": "r²SCAN+rVV10", "starting_structure": "a calculated one from the Materials Project"}, "values": {"conductivity_W_per_m_K": null}, "ground_state": {"method": "r²SCAN+rVV10", "program": "dft", "energy_above_hull_meV_per_atom": 3, "magnetic_order": "antiferromagnetic"}, "notes_on_the_results": {"notes": ["The conductivity isn't settled, since in displacements as large as thermal motion's at 600 K the cubic forces are 30.9% of the harmonic ones, and we trust force constants of the lattice at rest only up to 30%. Its phonons' widths are on average 3.3% of their frequencies. The fitted force constants give no imaginary phonon.", "The solution itself came to 2.08 W/(m K), as a mean over directions. That and the figures below may be far off, and count as no values. In our tests, crystals that were too anharmonic mostly came out at 0.4 to 0.9 times their measured conductivities, but CuI at 4 times. The force constants were fitted to the forces in 86 randomly displaced supercells, without the long-range forces of Born charges, which couldn't be calculated.", "By direction, the solution came to 3.02 W/(m K) along a, 2.51 along b and 0.70 along c. Across weak bonds the value is the least sure: in three layered crystals, other random supercells moved it by 11 to 24%, and the ratio of the best direction to the worst by up to 37%.", "The forces are those of the antiferromagnetic state that was calculated, at 0 K. Its spins then have less symmetry than the crystal, so the fit averages the force constants over their domains, and misses the harmonic forces by 9.4%. Heat that the spins carry is left out, and so is their scattering of phonons. That scattering would lower the lattice's part, above all where the spins are disordered. In our test at 300 K, MnF₂, MnO and MnTe, and NiO and Fe₂O₃ with a U, came out at 0.7 to 1.4 times their measured conductivities, but Cr₂O₃ at 3.4 times.", "The heat capacity is 1.84 MJ/(m³ K). In displacements as large as classical thermal motion's, the cubic forces are 31% of the harmonic ones. The strongest bonds set that figure, which says little of a loosely held atom. Over all the modes, most of which carry little heat, the phonons' widths are on average 3.3% of their frequencies, and would be 1.9% without four-phonon scattering. Four-phonon collisions make 36% of the scattering of those that carry the heat.", "Half of the heat is carried by phonons below 38 cm⁻¹, and nine tenths below 96, in a spectrum that reaches 275. Half is carried by free paths of over 19 nm, in modes that hold 1.6% of the heat capacity. Half is carried by phonons that are faster than 1.7 km/s, and half by those that live longer than 10.0 ps. These medians follow whichever modes still carry the heat, so more scattering can raise them. Those figures are of the mean over directions. In the worst one, half of the heat is carried by modes that hold 0.14% of the heat capacity, and the carriers' velocities have a median component that way of 1.2 km/s, and their lifetimes a median of 28 ps. In the best, those are 1.4%, 1.4 km/s and 7.1 ps.", "By frequency, in steps of 20 cm⁻¹ from zero, the shares of the heat are 20, 34, 20, 11, 5, 2, 1, 1 and 1%, with 4% above 180. By branch, counted from the lowest at each wavevector, the first 6 carry 21, 22, 28, 6, 10 and 4%, and the other 18 together 10%.", "These are the 8 modes with the largest shares of the heat on this mesh of 1,350 wavevectors, each with its number of equivalent wavevectors, its frequency, speed and lifetime, and their joint share: branch 3 at q = (1/15, 0, 0), ×2, 20 cm⁻¹, 3.4 km/s, 66 ps, 2.7%; branch 3 at q = (0, 1/9, 0), ×2, 16 cm⁻¹, 3.3 km/s, 73 ps, 2.2%; branch 3 at q = (1/15, 0, 1/5), ×4, 23 cm⁻¹, 3.0 km/s, 39 ps, 2.1%; branch 3 at q = (1/15, 1/9, 1/5), ×8, 29 cm⁻¹, 3.2 km/s, 18 ps, 2.1%; branch 3 at q = (0, 0, 1/5), ×2, 14 cm⁻¹, 2.3 km/s, 93 ps, 1.9%; branch 3 at q = (0, 1/9, 1/5), ×4, 21 cm⁻¹, 2.8 km/s, 40 ps, 1.8%; branch 3 at q = (1/15, 1/9, 0), ×4, 27 cm⁻¹, 3.5 km/s, 21 ps, 1.5%; branch 2 at q = (1/15, 1/9, 0), ×4, 16 cm⁻¹, 2.0 km/s, 60 ps, 1.4%. The modes nearest Γ also stand for the longer waves that the mesh misses, so their shares, and those of the lowest frequencies, depend on the mesh. The four-phonon rates are sampled at random, so the lifetime and share of a mode that is scattered mostly that way can be far off.", "It would be 64% higher without four-phonon scattering, the same with one isotope of each element, and 3% lower by relaxation times, which treat every collision as resisting the flow. Tunnelling between modes gives 7% of it, or 0.14 W/(m K), which is left out of the shares of the heat above. Our own correction for the longest sound waves, which phono3py's mesh samples poorly, gives 9% of the conductivity. In grains of 100 nm, whose walls scatter every phonon, it is 1.61 W/(m K), or 77% as much. That includes 0.14 W/(m K) of tunnelling, which was calculated again with the walls' scattering added to the modes' widths. Of the heat in those grains, tunnelling aside, half is carried below 45 cm⁻¹ and nine tenths below 124, and the lowest three branches carry 63%. With tunnelling, the conductivity within such a grain is 2.40 W/(m K) along a, 1.98 along b and 0.44 along c. Tunnelling isn't calculated again for the mean values without four-phonon scattering and with one isotope of each element, but is held at 0.14 W/(m K).", "By the fitted force constants, the lowest optical mode at Γ is 60 cm⁻¹, with 40% of its kinetic energy on Se (21% on Se2 and 19% on Se1), 38% on Fe (18% on Fe1 and 12% on Fe2) and 22% on Te; and the lowest mode of the waves that double the cell, at the zone-boundary point q = (0, 0, 1), is 28 cm⁻¹, moving the atoms mostly along b, with 44% of its kinetic energy on Se (27% on Se2 and 17% on Se1), 39% on Fe (20% on Fe3 and 11% on Fe1) and 17% on Te. Under 40 cm⁻¹ the fit can be off by tens of cm⁻¹, and can hide a weak instability. A mode can be low because its atoms are heavy, so these shares needn't show which atom is held most loosely.", "A separate calculation of its harmonic spectrum, by frozen waves, found no imaginary mode at its own wavevectors.", "The remaining notes are on the crystal's structure and ground state.", "In its magnetic order, a distortion strains the crystal by up to 2.8% and shifts atoms by up to 0.02 Å, which is averaged out in the structure that is given."]}, "run_times": {"this_property": ["Drawing of randomly displaced supercells: 1 s on 4 vCPUs (Intel Xeon).", "r²SCAN+rVV10 single point, 90 runs (spin-polarised): from 23 s (48 atoms, 2×2×2 k-mesh) to 4.3 min (80 atoms, 16 k-points) on 16 vCPUs, summing to 2.0 h.", "PBEsol+U single point (16 atoms, 30 k-points, spin-polarised): 16 s on 4 vCPUs (AMD EPYC).", "PBEsol+U single point (16 atoms, 128 k-points, spin-polarised): 19 s on 16 vCPUs (AMD EPYC).", "PBEsol+U relaxation, 2 runs (16 atoms, spin-polarised): 22 s (60 k-points, 7 steps) and 24 s (128 k-points, 2 steps) on 16 vCPUs (AMD EPYC).", "PBEsol+U single point with band energies, 3 runs (16 atoms, 128 k-points, spin-polarised): from 25 s (bands at 15 k-points) to 78 s (bands at 111 k-points) on 16 vCPUs (AMD EPYC), summing to 2.2 min.", "PBEsol+U DFPT permittivity and Born charges with their ground state, 2 runs (16 atoms, spin-polarised): 19 min (128 k-points, 512-point k-mesh for the field's response in a reduced basis) and 3.5 h (432 k-points) on 32 vCPUs.", "phono3py and FourPhonon, phonon Boltzmann transport with three-phonon scattering and randomly sampled four-phonon processes, after a fit of force constants to given forces (8 atoms, 1,350 three-phonon q-points): 3.2 min on 16 vCPUs (AMD EPYC).", "Together these used 156 vCPU-hours."]}}